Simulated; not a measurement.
{"material": "amorphous Pr₀.₈Be₀.₂O₀.₈₅N₀.₃₇ on GaN", "family": "amorphous insulators on GaN and silicon carbide", "design": {"channel": "GaN", "host": "Pr", "guest": "Be", "share": 0.2, "nitrogen": 0.3}, "what": "one cell of amorphous Pr₀.₈Be₀.₂O₀.₈₅N₀.₃₇", "formula": "Be9Pr36N16O39", "method": "Quenched from the melt with the learned potential PET-MAD, which also gave the vibrations, and relaxed with its cell in r²SCAN (our DFT code). The gap with vibrations is from one snapshot, so its difference from the gap at rest is noisy. A gap is at Γ. It passes over one filled level for every 20 anions, and up to as many empty ones that are spread over fewer than ten atoms. The optical permittivity is from r²SCAN in VASP.", "check_against_measurements": {"summary": "Barriers for holes were compared with 18 photoemission values from three groups, mostly of simple oxides on GaN. A change of insulator within one group's values was 0.63 eV off, against 1.03 eV for predicting no change, but among the metal oxides alone it was hardly better than predicting no change. Barriers for electrons failed the same check (1.6 eV off, no better than no change), and oxynitrides, the interface's own dipole and the other properties are unchecked.", "properties": {"barrier for holes": {"bar": "missed, with an error in a change of 0.63 eV, where 0.5 was allowed and predicting no change gives 1.03", "least_change_taken_as_resolved": "0.65 eV"}}, "failed": {"barrier for electrons": "an error in a change of 1.63 eV, against a bar of 0.50 and 1.60 for predicting no change"}}, "known_limit": "Against 12 measured cases on GaN and SiC, ten of this method's conduction edges were within about 0.8 eV, as often high as low. MgO's was about 3 eV too low, and that of an oxide of Al and Ti 1.5 eV too high. So a change in the barrier for electrons between insulators was no better than predicting none. Where our DFT code holds a lanthanide's 4f shell in the core, it uses pslibrary's PAW files with an added f projector. That projector was set by agreement with VASP, so a repeat in VASP isn't wholly independent.", "caveats": ["The learned potential treated Pr as La. DFT has Pr with its 4f shell in the core, so the edges leave out any 4f levels.", "By our own rule, a cell is partly crystallised if its cations' strongest Bragg peak is over half a perfect crystal's. Glassy ones have 0.15 to 0.4 of it, and some lie between.", "The hybrid's gaps of these glasses can miss those of real films by about 2 eV either way. Silica's is 9.9 eV against a measured 8.9 (Afanas'ev and Stesmans, 2000), and MgO's barriers on GaN are 2.3 eV for holes and 0.1 for electrons, against a measured 1.2 and 2.8 (Supardan and colleagues, 2019)."], "quench_ps": 13.8, "partly_crystallised": false, "density_g_cm3": 6.077, "optical_permittivity_zz": 5.079, "gap_ev": {"r2scan": 2.297, "hse06": 2.969, "dielectric_dependent_pbe0": 3.318, "dielectric_dependent_pbe0_with_vibrations": 3.223}, "cations": {"Be": {"anions_around": 3.111, "median_bond_angstrom": 1.604}, "Pr": {"anions_around": 6.167, "median_bond_angstrom": 2.455}}, "largest_force_left_ev_angstrom": 0.06, "structure_from_learned_potential": {"lattice_angstrom": [[11.862, 0.0, 0.0], [0.0, 11.862, 0.0], [0.0, 0.0, 11.862]], "sites_fractional": [["O", 0.9448, 0.0849, 0.8705], ["Pr", 0.5574, 0.1812, 0.0221], ["Pr", 0.3134, 0.9063, 0.4232], ["Pr", 0.6732, 0.9333, 0.5066], ["Pr", 0.0762, 0.4292, 0.1815], ["O", 0.206, 0.2699, 0.2112], ["Pr", 0.3774, 0.5887, 0.9229], ["Pr", 0.9414, 0.6492, 0.9935], ["Be", 0.078, 0.2663, 0.5874], ["Pr", 0.1332, 0.4134, 0.8732], ["O", 0.6021, 0.4419, 0.6869], ["N", 0.4547, 0.2228, 0.2823], ["Pr", 0.8232, 0.9244, 0.8959], ["Pr", 0.2899, 0.0762, 0.6778], ["O", 0.8839, 0.0366, 0.2413], ["O", 0.6515, 0.8859, 0.7435], ["O", 0.8222, 0.5167, 0.0634], ["O", 0.9909, 0.0317, 0.4559], ["Pr", 0.0092, 0.4786, 0.4852], ["N", 0.1662, 0.4573, 0.3515], ["Pr", 0.7121, 0.9587, 0.1843], ["Be", 0.7649, 0.7233, 0.3328], ["O", 0.9299, 0.5165, 0.3031], ["O", 0.1248, 0.0221, 0.126], ["N", 0.3256, 0.7683, 0.8553], ["Pr", 0.9428, 0.0511, 0.6613], ["O", 0.645, 0.7138, 0.5702], ["Pr", 0.0555, 0.1447, 0.2656], ["O", 0.0352, 0.6657, 0.1696], ["Pr", 0.9956, 0.8736, 0.2136], ["N", 0.5672, 0.8135, 0.1142], ["O", 0.45, 0.1941, 0.6426], ["Pr", 0.5365, 0.8555, 0.9153], ["O", 0.1658, 0.3609, 0.5805], ["Pr", 0.1367, 0.1079, 0.9476], ["N", 0.9123, 0.8543, 0.6676], ["N", 0.4109, 0.7283, 0.4858], ["Pr", 0.5446, 0.2329, 0.464], ["O", 0.1735, 0.9359, 0.5635], ["Pr", 0.6638, 0.6501, 0.0611], ["N", 0.213, 0.0945, 0.3908], ["Pr", 0.6035, 0.524, 0.5099], ["Pr", 0.2658, 0.2947, 0.4104], ["O", 0.9538, 0.2868, 0.5475], ["Pr", 0.7844, 0.3272, 0.6557], ["O", 0.2502, 0.2441, 0.8201], ["Be", 0.1233, 0.0537, 0.4936], ["O", 0.3643, 0.5983, 0.2659], ["O", 0.7003, 0.2551, 0.8254], ["Be", 0.5438, 0.1179, 0.2702], ["O", 0.5178, 0.0355, 0.1644], ["N", 0.4289, 0.4226, 0.4943], ["Pr", 0.3758, 0.4228, 0.1701], ["N", 0.6632, 0.0257, 0.9522], ["O", 0.1132, 0.6438, 0.5588], ["N", 0.3682, 0.8705, 0.2308], ["O", 0.3455, 0.1621, 0.007], ["N", 0.8981, 0.7449, 0.3433], ["N", 0.0211, 0.5829, 0.823], ["Pr", 0.7869, 0.7065, 0.7055], ["N", 0.4532, 0.3394, 0.8966], ["N", 0.7475, 0.1151, 0.5992], ["O", 0.8696, 0.8467, 0.0717], ["O", 0.1597, 0.7954, 0.338], ["O", 0.7072, 0.3555, 0.4458], ["Pr", 0.6015, 0.0885, 0.7431], ["Pr", 0.7666, 0.4201, 0.2337], ["Pr", 0.154, 0.7023, 0.7415], ["Pr", 0.3877, 0.376, 0.6919], ["N", 0.6501, 0.0881, 0.3504], ["Be", 0.3493, 0.2507, 0.9099], ["Pr", 0.6201, 0.4299, 0.8927], ["O", 0.9234, 0.3733, 0.8056], ["Be", 0.9529, 0.641, 0.2752], ["O", 0.6911, 0.612, 0.2971], ["Be", 0.4775, 0.9043, 0.1635], ["O", 0.7011, 0.303, 0.0679], ["O", 0.1149, 0.1439, 0.6094], ["Be", 0.9361, 0.4973, 0.7581], ["Pr", 0.3171, 0.0906, 0.1925], ["O", 0.7864, 0.722, 0.9022], ["Pr", 0.8277, 0.1655, 0.4017], ["N", 0.2338, 0.5101, 0.0539], ["Pr", 0.5148, 0.7214, 0.3075], ["O", 0.1977, 0.9704, 0.8237], ["O", 0.9152, 0.2899, 0.2593], ["O", 0.0489, 0.2871, 0.0052], ["O", 0.2707, 0.5315, 0.766], ["Pr", 0.2852, 0.5772, 0.4626], ["O", 0.5264, 0.5121, 0.075], ["O", 0.4176, 0.9705, 0.7991], ["O", 0.8654, 0.5215, 0.6479], ["Pr", 0.2383, 0.7131, 0.1797], ["Pr", 0.479, 0.7871, 0.658], ["Be", 0.3066, 0.9004, 0.839], ["O", 0.5633, 0.65, 0.8805], ["Pr", 0.8601, 0.2507, 0.9556], ["O", 0.6853, 0.8317, 0.3392], ["O", 0.4887, 0.9592, 0.5572], ["Pr", 0.0187, 0.8125, 0.4942]]}, "structure_after_r2scan": {"lattice_angstrom": [[11.671, -0.076, -0.131], [-0.076, 11.688, 0.015], [-0.131, 0.015, 12.024]], "sites_fractional": [["O", 0.9466, 0.0848, 0.8603], ["Pr", 0.5532, 0.1807, 0.0156], ["Pr", 0.316, 0.9052, 0.4152], ["Pr", 0.6688, 0.9375, 0.4992], ["Pr", 0.0659, 0.4479, 0.1911], ["O", 0.2143, 0.2835, 0.2029], ["Pr", 0.3763, 0.5819, 0.9235], ["Pr", 0.944, 0.6629, 0.0059], ["Be", 0.0822, 0.2604, 0.5852], ["Pr", 0.1245, 0.4149, 0.8929], ["O", 0.6236, 0.4539, 0.6848], ["N", 0.4429, 0.2135, 0.3009], ["Pr", 0.83, 0.9258, 0.9066], ["Pr", 0.2916, 0.0649, 0.6706], ["O", 0.8908, 0.0457, 0.244], ["O", 0.6608, 0.8864, 0.7515], ["O", 0.8315, 0.5278, 0.0832], ["O", 0.975, 0.0062, 0.4674], ["Pr", 0.0112, 0.4757, 0.4905], ["N", 0.1624, 0.4549, 0.3546], ["Pr", 0.7149, 0.9643, 0.1831], ["Be", 0.7658, 0.7253, 0.3382], ["O", 0.9246, 0.5201, 0.3152], ["O", 0.1248, 0.0117, 0.1039], ["N", 0.3425, 0.7626, 0.8391], ["Pr", 0.9418, 0.0417, 0.6604], ["O", 0.6541, 0.7201, 0.5767], ["Pr", 0.0474, 0.1679, 0.2031], ["O", 0.0354, 0.668, 0.1843], ["Pr", 0.0049, 0.8848, 0.2384], ["N", 0.565, 0.8166, 0.1083], ["O", 0.4444, 0.1961, 0.6387], ["Pr", 0.5445, 0.8459, 0.9101], ["O", 0.1749, 0.3537, 0.5797], ["Pr", 0.1396, 0.0961, 0.9309], ["N", 0.933, 0.8411, 0.6834], ["N", 0.4238, 0.7351, 0.4741], ["Pr", 0.5489, 0.236, 0.4702], ["O", 0.1831, 0.9362, 0.5512], ["Pr", 0.6644, 0.6463, 0.066], ["N", 0.1789, 0.0878, 0.3603], ["Pr", 0.605, 0.5301, 0.5099], ["Pr", 0.2588, 0.2823, 0.4015], ["O", 0.9559, 0.2853, 0.5489], ["Pr", 0.7859, 0.3287, 0.6544], ["O", 0.239, 0.2391, 0.8159], ["Be", 0.1118, 0.048, 0.4786], ["O", 0.3621, 0.5982, 0.2636], ["O", 0.6946, 0.2542, 0.8161], ["Be", 0.5415, 0.1187, 0.2752], ["O", 0.5191, 0.0442, 0.162], ["N", 0.4263, 0.4278, 0.4961], ["Pr", 0.366, 0.4236, 0.1699], ["N", 0.6793, 0.0366, 0.9607], ["O", 0.125, 0.6353, 0.566], ["N", 0.3669, 0.8786, 0.2234], ["O", 0.3393, 0.1661, 0.0038], ["N", 0.9007, 0.7489, 0.3553], ["N", 0.0139, 0.5852, 0.8399], ["Pr", 0.793, 0.7028, 0.7174], ["N", 0.4419, 0.3474, 0.8883], ["N", 0.747, 0.112, 0.5979], ["O", 0.8796, 0.8549, 0.0841], ["O", 0.169, 0.7832, 0.3471], ["O", 0.7092, 0.3626, 0.4476], ["Pr", 0.6018, 0.0862, 0.74], ["Pr", 0.7608, 0.4212, 0.2389], ["Pr", 0.15, 0.6987, 0.7487], ["Pr", 0.361, 0.3732, 0.6842], ["N", 0.6543, 0.0898, 0.3504], ["Be", 0.3409, 0.2528, 0.9042], ["Pr", 0.6163, 0.4306, 0.8827], ["O", 0.9211, 0.3715, 0.8106], ["Be", 0.9512, 0.6458, 0.2868], ["O", 0.6892, 0.6119, 0.3018], ["Be", 0.477, 0.91, 0.1549], ["O", 0.6981, 0.3083, 0.06], ["O", 0.1162, 0.1356, 0.595], ["Be", 0.9368, 0.4975, 0.7646], ["Pr", 0.3117, 0.0878, 0.1876], ["O", 0.7796, 0.7265, 0.9136], ["Pr", 0.8434, 0.1616, 0.4029], ["N", 0.223, 0.5204, 0.0548], ["Pr", 0.5167, 0.7238, 0.2968], ["O", 0.1997, 0.9536, 0.8129], ["O", 0.9105, 0.2958, 0.2622], ["O", 0.0414, 0.2686, 0.0204], ["O", 0.2567, 0.5214, 0.7792], ["Pr", 0.2878, 0.5821, 0.4525], ["O", 0.523, 0.5102, 0.0798], ["O", 0.4243, 0.9777, 0.8086], ["O", 0.8774, 0.5235, 0.6497], ["Pr", 0.2376, 0.7166, 0.1774], ["Pr", 0.4835, 0.7863, 0.652], ["Be", 0.3164, 0.8957, 0.8328], ["O", 0.5677, 0.6382, 0.8842], ["Pr", 0.8499, 0.2415, 0.948], ["O", 0.6879, 0.8345, 0.3353], ["O", 0.482, 0.967, 0.5667], ["Pr", 0.025, 0.8046, 0.5057]]}, "run_times": ["r²SCAN and HSE06 on the channel's crystal in our DFT code (4 atoms): 11 s on 16 vCPUs (Intel Xeon).", "melt, quench and vibrations of the glass with PET-MAD, 6 runs (100 atoms): 1,668 to 1,767 s each on 4 vCPUs (AMD EPYC).", "r²SCAN relaxation of the glass in our DFT code, 6 runs (100 atoms): 410 to 947 s each on 16 vCPUs (AMD EPYC, Intel Xeon).", "levels of the glass in our DFT code, once with HSE06 and twice with dielectric-dependent PBE0, 6 runs (100 atoms): 228 to 587 s each on 16 vCPUs (AMD EPYC, Intel Xeon).", "melt and quench of the insulator on the channel with PET-MAD, 10 runs (287 atoms): 1,075 to 1,785 s each on 16 vCPUs (AMD EPYC).", "r²SCAN relaxation of the stack in our DFT code, 10 runs (377 atoms): 597 to 1,697 s each on 16 vCPUs (AMD EPYC, Intel Xeon)."]}